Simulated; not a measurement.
{"formula": "Li6NBr3", "space_group": "Ibca", "property": "self-trapping of a carrier as a small polaron", "of": {"carrier": "electron"}, "method": {"name": "r²SCAN supercell at one k-point, searched from several distortions in PBEsol, with the carrier's self-interaction avoided by taking its energy from an orbital of the distorted, neutral cell and its forces from a run with a twentieth of it, and corrected for the cell's size", "program": "VASP 6.6.1, with our DFT code for the permittivities, and pydefect 0.10.1 for the correction", "known_error": "In 34 cases in oxides and halides, of which only three were free holes, it agreed with measurement on whether a carrier traps itself."}, "notes": ["The remaining notes are on the crystal's structure and ground state.", "The gap in r²SCAN is typically 20 to 30% too narrow, by our tests."], "values": {"trapping_energy_eV": 0.0}, "structure": {"cell": {"a": 11.409, "b": 11.508, "c": 22.569}, "sites": [["Li", "16f", 0.0649, 0.1058, 0.0578], ["Li", "16f", 0.1066, 0.1114, 0.4646], ["Li", "16f", 0.1123, 0.0667, 0.9465], ["Li", "16f", 0.1358, 0.142, 0.2191], ["Li", "16f", 0.1462, 0.1792, 0.8067], ["Li", "16f", 0.1839, 0.1442, 0.6934], ["N", "8a", 0, 0, 0], ["N", "8b", 0.25, 0.25, 0.25], ["Br", "8c", 0.4713, 0, 0.25], ["Br", "8d", 0.25, 0.2306, 0], ["Br", "8e", 0, 0.25, 0.1368], ["Br", "8e", 0, 0.25, 0.3857], ["Br", "16f", 0.231, 0.0102, 0.127]], "relaxed_in": "r²SCAN", "starting_structure": "a calculated one from the Materials Project"}, "ground_state": {"method": "r²SCAN", "program": "our DFT code", "energy_above_hull_meV_per_atom": 8, "magnetic_order": "none"}, "notes_on_the_results": {"notes": ["The supercell has 80 atoms, and its images lie 11.4 Å apart. In that cell, at one mean-value k-point, away from Γ, VASP relaxed four starting distortions with PBEsol, in which none bound the electron, and then the likeliest of them with r²SCAN. In r²SCAN, at that k-point, the undistorted cell's lowest empty orbital is 46% on Li, 39% on Br and 15% on N, counting only what lies within spheres about the atoms, which would miss much of it if it is s-like. The electron's level is the energy of the lowest empty orbital of the distorted, neutral cell.", "A localised electron is only metastable, and costs 0.01 eV more than a free one at the conduction-band bottom. So the trapping energy is given as 0, though that cost is within this method's error. Its level lies 1.14 eV below that edge, and the distortion costs 1.15 eV.", "11% of its orbital is on one Li, with 30% in all on three more Li, 17% in all on two N and 7% on one Br, up to 4.5 Å away. The first Li's bond to N, of 1.95 Å, lengthens by 0.03 Å, and its 3 bonds to Br, of 2.57 to 2.87 Å, lengthen by between 0.09 and 0.23 Å. The Li moves 0.25 Å relative to those neighbours. Of the atoms that hold it, two Li close from 3.96 to 3.36 Å.", "These energies already include pydefect's correction for the cell's small size, mostly for the ions' polarisation beyond it. It lowers the electron's energy by 0.32 eV and deepens its level by 0.64 eV, but those parts depend on the supercell, and only the totals belong to the crystal. The correction uses a high-frequency permittivity of 3.2 to 3.3 by axis, and a static permittivity of 8.0 to 8.2 by axis.", "A starting distortion around a single atom was calculated for Li, and for no other element. A lower state may have been missed, since the starting structures covered three of the six sites of Li."]}, "run_times": {"this_property": ["Our DFT code, r²SCAN single point (80 atoms, 9 k-points): 12 s on 16 vCPUs (AMD EPYC).", "Our DFT code, r²SCAN DFPT Γ-point phonons, permittivity and Born charges with their ground state (80 atoms, 16 k-points, further k-points of its own for the field's response): 9.6 min on 16 vCPUs (AMD EPYC).", "pydefect, finite-size charge corrections: 4 s on 4 vCPUs (AMD EPYC)."]}}